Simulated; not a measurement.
{"formula": "CuAlGeTe4", "space_group": "I-4", "property": "Seebeck coefficient against doping and temperature", "of": {"carriers": "electrons"}, "method": {"name": "Boltzmann equation at a constant relaxation time, on HSE06's bands with spin–orbit coupling, as our own script fitted them to its levels and r²SCAN's", "program": "The DFT code and BoltzTraP2 26.3.1", "known_error": "In our tests on 16 doped crystals with gaps under 1 eV in r²SCAN, it missed 66 measured coefficients by 20 μV/K in the median, and nine in ten by under 70."}, "notes": ["BoltzTraP2 interpolated the bands from 170 k-points that symmetry leaves distinct, and misses further points near the edges by about 1 meV.", "Each mass is that of one parabolic band with as many electrons and the same conductivity or Seebeck coefficient. Those are of the electrons alone, and count the undoped crystal's own among them.", "The values without an axis are for grains of all orientations side by side.", "While one sign of carrier conducts, the coefficient depends on how the relaxation time changes with energy, and not on its length. The second set of values has scattering in proportion to the density of states, which in doped crystals missed measurements by more, nearly always falling short, and sometimes had the wrong sign.", "Doping only moves the Fermi level in the static crystal's bands, which is crude at 10²¹ per cm³. Phonon drag and polarons are left out, and whether the crystal can be so doped or so heated isn't calculated.", "The remaining notes are on the crystal's structure and ground state.", "r²SCAN+rVV10 puts Cu's and Ag's filled d levels too high, so such a compound's gap is typically 0.6 to 1.1 eV too narrow, and can close.", "With spin–orbit coupling a gap in r²SCAN+rVV10 is usually too narrow, so it needn't be nearer the real one than the gap without."], "caution": "Some of these results are doubtful; see the notes after them.", "structure": {"cell": {"a": 5.917, "c": 11.634}, "sites": [["Cu", "2a", 0, 0, 0], ["Al", "2c", 0, 0.5, 0.25], ["Ge", "2b", 0, 0, 0.5], ["Te", "8g", 0.2287, 0.2659, 0.8679]], "relaxed_in": "r²SCAN+rVV10", "starting_structure": "a calculated one, made by putting other elements into a structure from the Materials Project or the Crystallography Open Database and relaxing it with the learned potential PET-OMat"}, "values": {"net_doping_per_cm3": [1e+18, 1e+19, 1e+20, 1e+21], "seebeck_coefficient_microvolt_per_K": {"300 K": [-377, -189, -59, null], "600 K": [-461, -278, -118, -64], "900 K": [-156, -329, -174, -89]}, "seebeck_coefficient_with_scattering_by_density_of_states_microvolt_per_K": {"300 K": [-324, -142, -26, null], "600 K": [-402, -219, -58, 11], "900 K": [-212, -259, -91, 7]}, "seebeck_coefficient_by_axis_microvolt_per_K": {"a": {"300 K": [-378, -190, -60, null], "600 K": [-460, -280, -120, -71], "900 K": [-118, -330, -180, -98]}, "c": {"300 K": [-375, -188, -58, null], "600 K": [-462, -276, -115, -51], "900 K": [-220, -327, -167, -71]}}, "conductivity_over_relaxation_time_1e18_per_ohm_m_s": {"300 K": [0.066, 0.65, 5.5, null], "600 K": [0.061, 0.59, 5.2, 34], "900 K": [0.14, 0.54, 4.8, 32]}, "conductivity_over_relaxation_time_by_axis_1e18_per_ohm_m_s": {"a": {"300 K": [0.058, 0.57, 4.9, null], "600 K": [0.054, 0.52, 4.6, 33], "900 K": [0.14, 0.49, 4.3, 32]}, "c": {"300 K": [0.082, 0.8, 6.7, null], "600 K": [0.075, 0.72, 6.3, 36], "900 K": [0.16, 0.65, 5.7, 33]}}, "undoped_seebeck_coefficient_microvolt_per_K": {"300 K": 67, "600 K": -3, "900 K": 7}, "undoped_seebeck_coefficient_with_scattering_by_density_of_states_microvolt_per_K": {"300 K": 263, "600 K": -60, "900 K": -106}, "undoped_seebeck_coefficient_by_axis_microvolt_per_K": {"a": {"300 K": 226, "600 K": 67, "900 K": 51}, "c": {"300 K": -288, "600 K": -138, "900 K": -74}}, "undoped_conductivity_over_relaxation_time_1e18_per_ohm_m_s": {"300 K": 1.5e-05, "600 K": 0.011, "900 K": 0.13}, "undoped_conductivity_over_relaxation_time_by_axis_1e18_per_ohm_m_s": {"a": {"300 K": 1.6e-05, "600 K": 0.01, "900 K": 0.13}, "c": {"300 K": 1.4e-05, "600 K": 0.011, "900 K": 0.14}}, "undoped_carriers_of_each_sign_per_cm3": {"300 K": 100000000000000.0, "600 K": 9.2e+16, "900 K": 1.3e+18}, "fermi_level_above_the_conduction_band_bottom_eV": {"300 K": [-0.05, 0.02, 0.17, null], "600 K": [-0.16, -0.03, 0.15, 0.49], "900 K": [-0.24, -0.1, 0.12, 0.46]}, "conductivity_mass_in_electron_masses": {"300 K": [0.43, 0.44, 0.51, null], "600 K": [0.47, 0.48, 0.54, 0.82], "900 K": [0.53, 0.53, 0.59, 0.87]}, "seebeck_mass_in_electron_masses": {"300 K": [0.4, 0.41, 0.43, null], "600 K": [0.42, 0.43, 0.47, 1.1], "900 K": [0.48, 0.49, 0.55, 1.0]}, "highest_power_factor_over_relaxation_time_1e10_W_per_m_K2_s": {"300 K": 3.7, "600 K": 14, "900 K": 25}, "doping_at_that_power_factor_per_cm3": {"300 K": 9e+20, "600 K": 1e+21, "900 K": 1e+21}, "seebeck_coefficient_at_that_power_factor_microvolt_per_K": {"300 K": -33, "600 K": -64, "900 K": -89}, "with_a_coefficient_of_at_least_100_microvolt_per_K": {"highest_power_factor_over_relaxation_time_1e10_W_per_m_K2_s": {"300 K": 2.5, "600 K": 7.3, "900 K": 24}, "doping_at_that_power_factor_per_cm3": {"300 K": 2e+19, "600 K": 1e+20, "900 K": 7e+20}, "seebeck_coefficient_at_that_power_factor_microvolt_per_K": {"300 K": -138, "600 K": -101, "900 K": -100}}, "gap_of_these_bands_eV": 0.56}, "ground_state": {"method": "r²SCAN+rVV10", "program": "dft", "energy_above_hull_meV_per_atom": 0, "magnetic_order": "none"}, "notes_on_the_results": {"notes": ["The bands are r²SCAN's, corrected by a fit to HSE06's own levels at 50 k-points. Near the edges the fit misses a point that is left out of it by about 3 meV, on average.", "The bands have a gap of 0.56 eV, against a gap of 0.16 eV in r²SCAN with spin–orbit coupling. HSE06 was made self-consistent on a thin k-mesh, which can widen a narrow gap by about 0.05 eV.", "Within 0.3 eV of their bottom, the conduction bands have minima at the zone-boundary point k = (0, 0, 1) (one valley). Here k is in the reciprocal axes of the conventional cell. Valleys with a barrier of under 15 meV between them count as one.", "The undoped crystal's own electrons and holes change the coefficient by 10 μV/K or more up to 10¹⁸ per cm³ at 600 K and up to 10¹⁹ at 900 K, and the second set's often at heavier doping and lower temperature too. Those values hang on the gap, and on giving electrons and holes the same relaxation time.", "The undoped values hang on the gap, and the coefficient above all on the assumption that electrons and holes have the same relaxation time. At 900 K the two sets disagree even in its sign, so the bands alone don't settle it. At 300 and 600 K they hold only for a perfect crystal, since a real one's defects can outnumber so few carriers. At 300 K the coefficient can be tens of μV/K off, since the sums count no state over 18 kT from the Fermi level.", "A null Seebeck coefficient at one doping is where the Fermi level would lie over 0.5 eV beyond the gap, which wasn't calculated.", "The highest power factor is sought among the dopings of 10¹⁷ to 10²¹ per cm³ that give the coefficient the carriers' own sign, and leave the Fermi level within 0.5 eV of the gap. At 300, 600 and 900 K it is still rising at one of those limits. At 300, 600 and 900 K its coefficient is under 100 μV/K in size, so the carriers' own conduction of heat would leave a poor thermoelectric."]}, "run_times": {"this_property": ["r²SCAN single point, 2 runs (7 atoms): 5 s (4×4×4 k-mesh) and 15 s (200 k-points) on 4 vCPUs.", "r²SCAN single point with band energies, 2 runs (7 atoms, 128 k-points): 8 s (bands at 6 k-points) and 31 s (bands at 97 k-points) on 4 vCPUs (Intel Xeon 6975P-C).", "r²SCAN+SOC single point with band energies, 6 runs (7 atoms, 5×5×5 k-mesh): from 11 s (bands at 3 k-points) to 36 s (bands at 110 k-points) on 16 vCPUs (AMD EPYC), summing to 1.9 min.", "Gaussian-process model of a hybrid's correction to the bands, 3 runs: 1 to 2 s each on 4 vCPUs (AMD EPYC), summing to 4 s.", "HSE06+SOC single point with band energies, 2 runs (7 atoms, 16 k-points, light settings): 1.7 min (bands at 25 k-points) and 1.8 min (bands at 20 k-points) on 16 vCPUs (AMD EPYC).", "BoltzTraP2, band interpolation and Boltzmann transport (7 atoms, 8 bands, 170 irreducible k-points): 7 s on 4 vCPUs (AMD EPYC).", "BoltzTraP2, band interpolation and search for valleys (7 atoms, 8 bands, 170 irreducible k-points): 6 s on 4 vCPUs (AMD EPYC).", "Together these used 92 vCPU-minutes."]}}